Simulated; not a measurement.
{"formula": "Zr3PdPt2Zn2Al", "space_group": "Amm2", "property": "plasma frequency and Fermi velocity", "method": {"name": "r²SCAN", "program": "The DFT code and BoltzTraP2 26.3.1", "known_error": "In our tests on 28 metals, its plasma frequencies missed the measured ones by 13% in the median and were mostly too high, most of all in the magnets Fe and FeSn, at 1.7 and 2.6 times the measured."}, "notes": ["BoltzTraP2 interpolated the bands from 228 irreducible k-points. The sums over the Fermi surface are at 300 K, without spin–orbit coupling. The plasma frequency is Drude's, unscreened. All electrons are taken to have one mean free path λ, which isn't calculated. Correlations that make electrons heavier are left out."], "structure": {"cell": {"a": 3.506, "b": 12.552, "c": 7.134}, "sites": [["Zr", "2a", 0, 0, 0], ["Zr", "4d", 0, 0.2048, 0.4045], ["Pd", "2a", 0, 0, 0.5992], ["Pt", "4e", 0.5, 0.1631, 0.1081], ["Zn", "4e", 0.5, 0.1335, 0.7332], ["Al", "2b", 0.5, 0, 0.3477]], "relaxed_in": "r²SCAN", "starting_structure": "a calculated one from the Open Quantum Materials Database"}, "values": {"plasma_frequency_eV": 3.56, "rms_fermi_velocity_1e5_m_per_s": 4.1, "resistivity_times_mean_free_path_1e-16_ohm_m2": 17.4, "lowest_plasma_frequency_eV": 1.96, "highest_plasma_frequency_eV": 5.33, "resistivity_times_mean_free_path_along_best_axis_1e-16_ohm_m2": 8.56, "resistivity_times_mean_free_path_along_worst_axis_1e-16_ohm_m2": 45.2}, "ground_state": {"method": "r²SCAN", "program": "dft", "energy_above_hull_meV_per_atom": 0, "magnetic_order": "none"}, "notes_on_the_results": {"notes": ["The plasma frequency is 5.33 eV along a, 2.43 along b and 1.96 along c, with a root mean square of 3.56. On their own k-mesh, these sums have 0.50 states per eV and atom at the Fermi level.", "The resistivity times λ is 8.56 × 10⁻¹⁶ Ω m² along a, 29.6 along b and 45.2 along c, with a harmonic mean of 17.4."]}, "run_times": {"this_property": ["r²SCAN single point with band energies (9 atoms, 288 k-points, bands at 92 k-points): 37 s on 4 vCPUs (AMD EPYC).", "r²SCAN single point with band energies, 2 runs (9 atoms, 288 k-points): 15 s (bands at 228 k-points) and 26 s (bands at 320 k-points) on 16 vCPUs (AMD EPYC).", "BoltzTraP2, band interpolation and Boltzmann transport, 2 runs (9 atoms, 6 bands): 4 s (92 irreducible k-points) and 4 s (228 irreducible k-points) on 4 vCPUs (AMD EPYC).", "Together these used 14 vCPU-minutes."]}}